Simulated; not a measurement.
{"formula": "SrLaFeO4", "space_group": "I4mm", "property": "effective masses", "method": {"name": "r²SCAN+U without spin–orbit coupling or phonons, as the bare bands' conductivity masses, averaged over each edge's carriers at 300 K", "program": "The DFT code and BoltzTraP2 26.3.1"}, "notes": ["A carrier's mass is the harmonic mean over directions.", "The distance to the next band is the least at one k-point, among the states within 0.1 eV of the edge.", "The masses are averaged over magnetic domains.", "The moments are held in their order, which a real crystal may have lost at 300 K. Another order, even of nearly the same energy, can halve or double a heavy mass.", "Values are capped at 50 mₑ. A heavier mass is only rough, and the interpolation's noise can make it far too light.", "These masses can depend strongly on the U, and with the same U two codes differed by a quarter in one of our tests. Real carriers in such a crystal may hop as small polarons, which are left out.", "The remaining notes are on the crystal's structure and ground state.", "In our tests on oxides, the gap in r²SCAN with a U missed measured ones by 0.5 eV on average, and was about as often too wide as too narrow.", "r²SCAN+U can choose the wrong magnetic order, or give one to a crystal that really has none."], "caution": "Some of these results are doubtful; see the notes after them.", "values": {"electron_mass_mₑ": 8.5, "electron_masses_by_direction_mₑ": {"in the ab plane": 14, "along c": 4.7}, "electron_density_of_states_mass_mₑ": 11, "effective_density_of_conduction_states_at_300_K_per_cm3": 9e+20, "distance_to_the_next_conduction_band_of_its_spin_eV": 0.0, "hole_mass_mₑ": 0.89, "hole_masses_by_direction_mₑ": {"in the ab plane": 0.6, "along c": "over 50"}, "hole_density_of_states_mass_mₑ": 3.5, "effective_density_of_valence_states_at_300_K_per_cm3": 1.6e+20, "distance_to_the_next_valence_band_of_its_spin_eV": 0.18}, "structure": {"cell": {"a": 3.885, "c": 12.613}, "sites": [["Sr", "2a", 0, 0, 0], ["La", "2a", 0, 0, 0.2836], ["Fe", "2a", 0, 0, 0.6361], ["O", "2a", 0, 0, 0.4713], ["O", "2a", 0, 0, 0.8092], ["O", "4b", 0, 0.5, 0.1477]], "relaxed_in": "r²SCAN+U (U = 2.5 eV on Fe)", "starting_structure": "a calculated one from the Materials Project"}, "ground_state": {"method": "r²SCAN+U", "program": "dft", "energy_above_hull_meV_per_atom": 11, "magnetic_order": "antiferromagnetic"}, "notes_on_the_results": {"notes": ["Holes: 0.60 mₑ in the ab plane and 550 along c, with a harmonic mean of 0.89. Their density-of-states mass, with all bands and valleys, is 3.50 mₑ. At the edge's own wavevector, the next band of its spin lies 0.58 eV lower. Among the states within 0.1 eV of the edge, that vertical distance falls to about 0.18 eV.", "The magnetic cell is twice as large as the crystal's primitive cell. That folds the bands, so the next band can be the same one, brought from another wavevector.", "The remaining notes are on the crystal's structure and ground state.", "The crystal lies 11 meV per atom above another structure of this formula, one from our own calculations in space group P4/nmm."], "on_the_method": {"known_error": "We have no test on magnets or on bands as narrow as its electrons', whose masses depend strongly on the functional and the U, and whose real carriers often hop as small polarons."}}, "run_times": {"this_property": ["r²SCAN+U single point with band energies, 7 runs (14 atoms, 200 k-points, spin-polarised): from 11 s (bands at 2 k-points) to 43 s (bands at 320 k-points) on 16 vCPUs (AMD EPYC), summing to 3.5 min.", "BoltzTraP2, band interpolation and Boltzmann transport (14 atoms, 12 bands, 676 irreducible k-points): 31 s on 4 vCPUs (Intel Xeon).", "Together these used 58 vCPU-minutes."]}}